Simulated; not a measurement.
{"formula": "Na9Sn4", "space_group": "P6_3/mmc", "property": "Bader charges", "method": {"name": "r²SCAN, with Bader's analysis of the density", "program": "our DFT code", "known_error": "In our tests on over 100 crystals, our DFT code's and VASP's mean charges of an element differed by 0.01 e in the median, and by about 0.3 e at most, in perchlorates, where our DFT code's match a calculation with all the electrons."}, "notes": ["Sites are numbered by element in the order of the structure's list, and are given only where an element's atoms differ by 0.05 e or more.", "A Bader charge is not an oxidation state: in a salt it's usually smaller, and in an alloy it also counts how the atoms share the space.", "Our own script averages the atoms' charges, and gives any maximum of the density on a bond between two like atoms of a non-metal or metalloid to those atoms.", "Electrons between the atoms, as in an electride, count as an atom's unless the density has a maximum there.", "The values leave out spin–orbit coupling."], "values": {"mean_charges_e": {"Na": 0.76, "Sn": -1.7}, "charges_of_unlike_sites_e": {"Sn1": -1.75, "Sn2": -1.65}, "mean_basin_volumes_Å3": {"Na": 11.8, "Sn": 64.3}}, "structure": {"cell": {"a": 5.39, "c": 28.88}, "sites": [["Na", "2c", "1/3", "2/3", 0.25], ["Na", "4e", 0, 0, 0.1802], ["Na", "4f", "1/3", "2/3", 0.0179], ["Na", "4f", "1/3", "2/3", 0.1339], ["Na", "4f", "1/3", "2/3", 0.5927], ["Sn", "4e", 0, 0, 0.0511], ["Sn", "4f", "1/3", "2/3", 0.7013]], "relaxed_in": "r²SCAN", "starting_structure": "a measured one from the Crystallography Open Database"}, "ground_state": {"method": "r²SCAN", "program": "our DFT code", "energy_above_hull_meV_per_atom": 0, "magnetic_order": "none"}, "notes_on_the_results": {"notes": ["The remaining notes are on the crystal's structure and ground state.", "The crystal's relaxation began in space group Cmcm with 26 atoms in the primitive cell, and ended within 0.03 Å of the higher symmetry of space group P6_3/mmc."]}, "run_times": {"this_property": ["Our DFT code, r²SCAN single point with Bader charges (26 atoms, 120 k-points): 35 s on 16 vCPUs (Intel Xeon)."]}}